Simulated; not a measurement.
{"formula": "Fe3TiSb2(PO4)6", "space_group": "P1", "property": "surface energy and band edges", "of": {"face": "(0 1 -1)", "terminations": ["2 O, with O at 0.14 Å and O at 0.24 Å beneath it as cut", "O, with 2 O at 0.13 Å and FeTiO at 0.32 Å beneath it as cut"]}, "method": {"name": "r²SCAN+U (U = 2.5 eV on Fe and 1.4 eV on Ti) on a slab", "program": "dft"}, "notes": ["The cut parts a slightly buckled plane of atoms, and a face that ends in the whole plane can have very different values.", "The cut breaks 5.6 Fe–O (2.13 to 2.23 Å), 2.8 Sb–O (2.03 to 2.60 Å) and 1.9 Ti–O (1.94 to 1.96 Å) bonds per nm², besides 0.9 Sb–O (2.99 Å) contacts, for the two new faces together.", "The slab's two sides differ, so its energy and stress are their means, and any pair of numbers is in the order of the terminations.", "With a U, the d or f electrons at a face may have several states, and no other was sought.", "The slab is bare and stoichiometric. A learned potential (PET-OMat) chose its cut.", "The values leave out spin–orbit coupling.", "The remaining notes are on the crystal's structure and ground state.", "In our tests on oxides, the gap in r²SCAN with a U missed measured ones by 0.5 eV on average, and was about as often too wide as too narrow.", "r²SCAN+U can choose the wrong magnetic order, or give one to a crystal that really has none.", "With a U, an order of the d orbitals can distort a crystal far more than it really does."], "caution": "Some of these results are doubtful; see the notes after them.", "structure": {"cell": {"a": 8.606, "b": 8.608, "c": 8.895, "alpha": 61.13, "beta": 61.55, "gamma": 60.01}, "sites": [["Fe", "1a", 0, 0, 0], ["Fe", "1a", 0.1929, 0.198, 0.4129], ["Fe", "1a", 0.7012, 0.7011, 0.8985], ["Ti", "1a", 0.4992, 0.5012, 0.4983], ["Sb", "1a", 0.3283, 0.3375, 0.9988], ["Sb", "1a", 0.8405, 0.8423, 0.4776], ["P", "1a", 0.104, 0.4032, 0.6872], ["P", "1a", 0.3211, 0.8962, 0.1817], ["P", "1a", 0.4036, 0.8091, 0.6832], ["P", "1a", 0.598, 0.32, 0.1882], ["P", "1a", 0.8081, 0.1045, 0.6872], ["P", "1a", 0.8918, 0.6, 0.1887], ["O", "1a", 0.0795, 0.2456, 0.8619], ["O", "1a", 0.091, 0.4326, 0.193], ["O", "1a", 0.1386, 0.3677, 0.5196], ["O", "1a", 0.141, 0.8995, 0.1885], ["O", "1a", 0.2486, 0.8189, 0.8577], ["O", "1a", 0.26, 0.4652, 0.6557], ["O", "1a", 0.2831, 0.095, 0.188], ["O", "1a", 0.3672, 0.9762, 0.5146], ["O", "1a", 0.3779, 0.7476, 0.3489], ["O", "1a", 0.4311, 0.2871, 0.1882], ["O", "1a", 0.4637, 0.6223, 0.6537], ["O", "1a", 0.4828, 0.8787, 0.0076], ["O", "1a", 0.5195, 0.3764, 0.3556], ["O", "1a", 0.5887, 0.8067, 0.6848], ["O", "1a", 0.6204, 0.2624, 0.6606], ["O", "1a", 0.6339, 0.4811, 0.0137], ["O", "1a", 0.7452, 0.5204, 0.3502], ["O", "1a", 0.7646, 0.1368, 0.2012], ["O", "1a", 0.8033, 0.9214, 0.6905], ["O", "1a", 0.8244, 0.0744, 0.8606], ["O", "1a", 0.8771, 0.6374, 0.0095], ["O", "1a", 0.8927, 0.766, 0.2052], ["O", "1a", 0.919, 0.5866, 0.6904], ["O", "1a", 0.9729, 0.1413, 0.5179]], "relaxed_in": "r²SCAN+U (U = 2.5 eV on Fe and 1.4 eV on Ti)", "starting_structure": "a calculated one from the Materials Project", "slab": {"atoms": 180, "thickness_A": 22.2, "surface_cell": {"a": 8.61, "b": 12.42, "gamma": 90.3}}}, "values": {"mean_surface_energy_J_per_m2": null, "ionisation_energy_eV": null, "electron_affinity_eV": null}, "ground_state": {"method": "r²SCAN+U", "program": "dft", "energy_above_hull_meV_per_atom": 52, "magnetic_order": "ferrimagnetic"}, "notes_on_the_results": {"notes": ["As cut, the slab has an electric field inside, from a polar cut or from charge that passes between its sides, and it wasn't relaxed. Another termination of this face needn't have one. Such a field tilts a slab's levels, and makes its energy depend on its thickness. Its electrons may also have filled other orbitals than the crystal's, which can itself give a field. So its figures are unreliable, and none is given as a value.", "The remaining notes are on the crystal's structure and ground state.", "The crystal's relaxation began in space group R3 with 36 atoms in the primitive cell, and didn't keep that symmetry."], "on_the_method": {"known_error": "None applies, since it gives no value."}}, "run_times": {"this_property": ["The learned potential PET-OMat, first guess at the structure, which DFT may not use (36 atoms): 17 s on 4 vCPUs (AMD EPYC).", "The learned potential PET-OMat, screening and relaxations of candidate slabs, 7 runs: from 7 s (at most 96 atoms) to 13 min (at most 96 atoms, 7 faces) on 16 vCPUs, summing to 40 min.", "r²SCAN+U single point, 9 runs (spin-polarised): from 61 s (36 atoms, 96 k-points) to 55 min (180 atoms, 12 k-points, cell with vacuum) on 16 vCPUs (AMD EPYC), summing to 2.5 h.", "r²SCAN+U single point, 3 runs (spin-polarised, cell with vacuum): from 13 min (108 atoms, 16 k-points) to 84 min (108 atoms, 49 k-points) on 32 vCPUs, summing to 2.9 h.", "r²SCAN+U single point, out of memory, 2 runs (180 atoms, 35 k-points, spin-polarised, cell with vacuum): 1.9 to 2.8 min each on 32 vCPUs (Intel Xeon).", "r²SCAN+U single point with band energies, 2 runs (36 atoms, bands at 1 k-point, spin-polarised): 30 s (3×3×3 k-mesh) and 66 s (60 k-points) on 16 vCPUs (AMD EPYC).", "HSE06 single point with band energies, 2 runs (36 atoms, 3×3×3 k-mesh, bands at 2 k-points, spin-polarised): 2.9 to 3.8 min each on 32 vCPUs.", "PBEsol+U single point, 2 runs (36 atoms, 8 k-points, spin-polarised): 43 s each on 4 vCPUs (AMD EPYC).", "PBEsol+U search for the lowest filling of the orbitals (36 atoms, 8 k-points, spin-polarised, light settings): 4.1 min on 4 vCPUs (AMD EPYC).", "Together these used 149 vCPU-hours.", "These runs were for 4 cuts of its faces together."]}}